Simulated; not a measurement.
{"formula": "CaAcMo2O8", "space_group": "I-4", "property": "magnetic ground state among collinear orders", "method": {"name": "r²SCAN+U (U = 2.7 eV on Mo)", "program": "dft", "known_error": "On oxides and halides with a U in our tests, it told rightly whether a magnet has a net moment or is an antiferromagnet in 158 of 184, missed measured ordered moments by 0.3 μB on average, and gave an order to 10 of 11 that really have none."}, "notes": ["The moments are spins alone, and a site's is that within a sphere whose radius is about 0.4 of its atom's shortest bond. That holds only a third to three quarters of a 4d or 5d ion's spin.", "A label such as Mo1 counts that element's sites, in the structure's order.", "The values with spin–orbit coupling rest on a further run, with no atom moved and the spins started along c. All the others leave it out.", "The gap in r²SCAN+U may be too narrow, but a U on Mo or W can also open a gap in a crystal that is really a metal.", "A U can give moments to a compound with one d electron that really has none, as it does the metal SrVO₃, and VO₂, whose ions really pair."], "caution": "Some of these results are doubtful; see the notes after them.", "values": {"magnetic_order": "ferromagnetic", "kind_of_order_is_decided_in_this_method": false, "net_moment_μB_per_formula_unit": 1.0, "magnetisation_T": 0.069, "site_moments_μB": {"Mo1": 0.46}, "with_spin_orbit": {"sizes_of_spin_moments_μB": {"Mo": {"from": 0.01, "to": 0.45}}, "net_spin_moment_μB_per_formula_unit": 1.0}, "without_it_on_the_same_k_points": {"sizes_of_spin_moments_μB": {"Mo": {"from": 0.01, "to": 0.46}}, "net_spin_moment_μB_per_formula_unit": 1.0}, "list_of_orders": [{"order": "spins opposed in half of the Mo1–Mo1 pairs at 5.41 Å and half at 6.95 Å", "energy_meV_per_magnetic_atom": -0.2}, {"order": "parallel spins", "energy_meV_per_magnetic_atom": 0}, {"order": "spins opposed in none of the Mo1–Mo1 pairs at 5.41 Å and all at 6.95 Å", "energy_meV_per_magnetic_atom": 0.3}, {"order": "spins opposed in all of the Mo1–Mo1 pairs at 5.41 Å and half at 6.95 Å", "energy_meV_per_magnetic_atom": 0.8}]}, "structure": {"cell": {"a": 5.406, "c": 11.615}, "sites": [["Ca", "2a", 0, 0, 0], ["Ac", "2c", 0, 0.5, 0.25], ["Mo", "2b", 0, 0, 0.5], ["Mo", "2d", 0, 0.5, 0.75], ["O", "8g", 0.1387, 0.2614, 0.8331], ["O", "8g", 0.1614, 0.7522, 0.4205]], "relaxed_in": "r²SCAN+U (U = 2.7 eV on Mo)", "starting_structure": "a calculated one from the Alexandria database"}, "ground_state": {"method": "r²SCAN+U", "program": "dft", "energy_above_hull_meV_per_atom": 29}, "notes_on_the_results": {"notes": ["By their coarse meshes of k-points, the list's energies can be several meV off.", "The magnetic order is undecided, since the lowest states are too close to rank with confidence. One of them has opposed spins and no net moment, and the values are for another.", "No state is clearly lower than this one, of those found from five collinear starts. The list's distances and energies, per magnetic atom, are from rougher runs with fewer k-points, on the structure relaxed from parallel spins. With the full k-points, and relaxed only where that promised a gain, the best other state lies 0.2 meV per magnetic atom lower. That is so slight that parallel spins are shown by convention. The gap depends on the order: in r²SCAN+U and on the same k-points, another state, with opposed spins and no net moment, has a gap that is 0.10 eV wider. The list leaves out the state without moments, which lies at +629. The atoms that count as magnetic here are half of the Mo.", "The electrons with a U may settle in several states, and this is the lowest that a search found in this cell."]}}